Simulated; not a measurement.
{"material": "amorphous As₂₇Sb₂₃Si₁₈Te₃₂", "family": "selector and phase-change alloys", "design": {"base": "Te", "second": "As", "second_percent": 27, "third": "Si", "third_percent": 18, "fourth": "Sb", "fourth_percent": 23}, "nominal_atomic_percent": {"As": 27.0, "Sb": 23.0, "Si": 18.0, "Te": 32.0}, "method": "One cell of this glass, which learned potentials quenched from the melt and DFT then relaxed. One cell's values scatter about the glass's. The melts were cooled under a load, which was chosen to bring six trial glasses near their measured densities. So fast a quench leaves more disorder than a real glass has, and the composition may really crystallise or unmix. VASP then calculated the cells in r²SCAN+rVV10 at one k-point, without spin. A cell counts as relaxed if no force is over 0.15 eV/Å. A learned potential proposes how the ions follow a strain or a field, and directions in which it slides are pinned. That can leave one cell's modulus a fifth too high. The moduli are Voigt's averages, an upper bound. Neighbours are counted within 0.4 Å of the sum of their covalent radii but not across four-membered rings, and their means are over the atoms. The mean bond length averages each kind of bond's median. The formation energy is from the elements' crystals and molecules, whose runs had their own cutoff and k-meshes, with no correction. The electrons' responses are plain r²SCAN's. The spectrum is of independent electrons on a finer mesh, with the empty bands raised by HSE06's shift. Tauc's line is fitted where α is 100,000 to 400,000 per cm. The index is at 1550 nm, from that spectrum alone. The index leaves out the defects' absorption, below the Tauc gap or under 0.25 eV in r²SCAN. A nearly gapless cell's index can be a fifth from the others'.", "check_against_measurements": {"summary": "Against measurements on chalcogenide films and glasses, this method's mean error, and its root-mean-square error in a change, were: density 3% low and 4% (32 cases, and 1 with no value); Young's modulus 14% low and 20% (32 cases); index 7% high and 11% (18 cases); dielectric constant κ 4% high and 24% (8 cases, and 2 with no value); Tauc gap 22% low and 29% (27 cases). Over amorphous materials of all sorts, they were 1% high and 2% for 50 bond lengths, and 1% high and 13% for 53 coordination numbers. Between like materials the Tauc gap did no better than predicting no change. There were too few cases to judge dielectric constant κ. No formation energy or thermal conductivity was compared.", "properties": {"density": {"bar": "met", "least_change_taken_as_resolved": "10%"}, "Young's modulus": {"bar": "missed, with an error in a change of 20%, against a bar of 13% and 44% for predicting no change", "least_change_taken_as_resolved": "22%"}, "refractive index": {"bar": "missed, with an error in a change of 11%, against a bar of 3.5% and 22% for predicting no change", "least_change_taken_as_resolved": "13%"}, "mean bond length": {"bar": "missed, with an error in a change of 2.7% among films, against a bar of 2% and 22% for predicting no change", "least_change_taken_as_resolved": "4%"}, "mean coordination number": {"bar": "missed, with an error in a change of 13% (15% among films), against a bar of 10% and 69% for predicting no change", "least_change_taken_as_resolved": "17%"}}, "failed": {"Tauc gap, between like materials": "an error in a change of 29%, against a bar of 9% and 24% for predicting no change"}}, "atoms_in_the_cell": {"As": 27, "Sb": 23, "Si": 18, "Te": 32}, "density_g_per_cm3": 5.046, "youngs_modulus_gpa": 23.67, "mean_coordination": 2.92, "mean_bond_length_angstrom": 2.624, "formation_energy_ev_per_atom": 0.068, "bulk_modulus_gpa": 19.148, "shear_modulus_gpa": 9.146, "failures": [], "structure_from_the_learned_potential": {"cubic_cell_side_angstrom": 14.47, "positions_angstrom": {"As": [[8.44, 11.723, 11.141], [0.089, 2.766, 5.511], [8.844, 10.282, 6.73], [3.039, 10.394, 3.126], [0.234, 5.898, 0.425], [8.741, 12.746, 7.179], [13.706, 5.1, 5.448], [3.018, 4.624, 4.354], [3.796, 6.823, 5.163], [2.949, 7.879, 13.786], [2.745, 9.149, 7.985], [5.285, 0.348, 6.471], [6.376, 9.7, 12.874], [0.879, 7.234, 2.44], [13.779, 7.172, 8.882], [2.137, 11.347, 6.838], [7.81, 0.831, 11.473], [11.498, 11.01, 9.666], [13.969, 10.628, 3.778], [10.705, 10.191, 5.069], [12.43, 8.849, 1.081], [13.272, 8.284, 3.314], [5.237, 13.65, 9.459], [8.638, 0.243, 3.572], [3.741, 13.978, 1.457], [3.41, 12.073, 13.454], [4.43, 5.094, 1.615]], "Sb": [[3.886, 7.63, 2.571], [7.089, 1.781, 5.18], [0.762, 13.199, 9.868], [7.041, 5.441, 1.852], [0.983, 11.156, 1.564], [1.883, 6.541, 11.672], [13.28, 14.164, 11.748], [7.423, 7.71, 5.081], [6.644, 3.637, 12.046], [1.126, 13.986, 2.175], [8.602, 1.68, 7.614], [5.093, 12.018, 3.636], [10.862, 9.982, 12.151], [11.979, 8.035, 7.108], [10.387, 4.974, 0.058], [12.972, 1.66, 7.432], [8.026, 4.515, 8.295], [9.769, 8.96, 1.484], [2.556, 3.017, 6.447], [6.839, 9.876, 10.208], [3.371, 0.285, 13.349], [3.135, 11.095, 10.97], [10.12, 7.64, 4.09]], "Si": [[4.235, 8.994, 12.142], [10.862, 0.327, 4.451], [10.632, 0.917, 0.671], [10.236, 9.395, 8.47], [0.538, 6.346, 7.012], [9.165, 2.043, 2.067], [1.906, 8.012, 6.023], [5.763, 12.044, 13.15], [6.287, 12.881, 7.444], [6.637, 1.151, 9.374], [9.696, 12.573, 9.394], [4.351, 5.945, 13.916], [0.572, 9.179, 8.92], [3.962, 14.141, 4.646], [0.808, 5.186, 3.685], [6.652, 13.211, 11.318], [12.454, 6.692, 0.08], [1.526, 10.086, 4.926]], "Te": [[11.926, 13.228, 6.013], [6.525, 8.707, 2.613], [6.901, 4.977, 4.708], [4.252, 7.283, 10.267], [14.448, 3.681, 1.834], [11.559, 2.553, 13.438], [6.703, 6.298, 13.019], [9.637, 13.224, 14.194], [0.621, 0.72, 13.767], [10.268, 0.352, 10.369], [6.832, 13.255, 0.61], [4.271, 1.544, 2.986], [8.846, 7.909, 9.989], [12.518, 4.005, 9.003], [1.507, 13.898, 5.107], [11.024, 2.576, 5.601], [5.287, 3.301, 9.479], [10.457, 4.129, 2.756], [14.258, 2.864, 10.958], [12.357, 7.404, 12.113], [2.239, 5.048, 8.316], [9.173, 4.139, 10.85], [9.698, 11.368, 2.943], [1.733, 1.349, 9.671], [12.357, 0.266, 2.398], [0.66, 9.746, 11.381], [10.489, 5.599, 6.997], [12.59, 11.909, 13.43], [5.232, 10.869, 6.291], [3.084, 4.128, 12.732], [7.117, 2.728, 0.837], [13.99, 11.053, 7.559]]}}, "structure_relaxed_by_dft": {"cubic_cell_side_angstrom": 14.577, "positions_angstrom": {"As": [[8.483, 11.72, 11.179], [0.218, 2.853, 5.496], [8.918, 10.379, 6.688], [3.011, 10.51, 3.238], [0.219, 5.879, 0.383], [8.771, 12.821, 7.236], [13.948, 5.182, 5.444], [3.184, 4.76, 4.376], [3.915, 6.967, 5.202], [2.914, 8.091, 13.866], [2.779, 9.284, 8.107], [5.334, 0.325, 6.596], [6.359, 9.803, 12.857], [0.92, 7.28, 2.326], [13.928, 7.242, 8.898], [2.171, 11.501, 6.943], [7.884, 0.8, 11.563], [11.573, 11.007, 9.678], [14.081, 10.627, 3.806], [10.886, 10.31, 5.121], [12.513, 8.833, 1.15], [13.464, 8.26, 3.369], [5.325, 13.776, 9.557], [8.661, 0.341, 3.589], [3.619, 14.051, 1.569], [3.404, 12.166, 13.564], [4.387, 5.265, 1.63]], "Sb": [[4.039, 7.848, 2.63], [7.113, 1.796, 5.265], [0.829, 13.329, 9.934], [7.028, 5.458, 1.872], [1.013, 11.206, 1.632], [1.818, 6.693, 11.816], [13.487, 14.28, 11.824], [7.588, 7.661, 5.327], [6.55, 3.719, 12.157], [1.022, 14.031, 2.31], [8.704, 1.746, 7.678], [5.095, 12.117, 3.734], [10.968, 10.026, 12.214], [12.006, 7.945, 7.137], [10.5, 4.979, 14.455], [13.181, 1.722, 7.351], [7.942, 4.534, 8.374], [9.868, 8.952, 1.615], [2.685, 3.12, 6.463], [6.841, 9.935, 10.184], [3.294, 0.269, 13.577], [3.092, 11.308, 11.031], [10.235, 7.693, 4.227]], "Si": [[4.198, 9.137, 12.156], [10.919, 0.377, 4.379], [10.568, 0.918, 0.593], [10.271, 9.425, 8.444], [0.635, 6.424, 7.056], [9.112, 2.078, 2.003], [2.019, 8.104, 6.134], [5.78, 12.162, 13.203], [6.334, 12.936, 7.549], [6.759, 1.145, 9.425], [9.741, 12.614, 9.444], [4.348, 6.153, 14.041], [0.545, 9.284, 8.942], [3.961, 14.214, 4.805], [0.954, 5.296, 3.686], [6.76, 13.289, 11.39], [12.551, 6.727, 0.048], [1.496, 10.165, 5.076]], "Te": [[11.881, 13.277, 5.883], [6.679, 8.874, 2.95], [7.013, 4.946, 4.723], [4.225, 7.375, 10.341], [0.025, 3.721, 1.937], [11.629, 2.48, 13.464], [6.705, 6.389, 13.049], [9.61, 13.254, 14.269], [0.531, 0.623, 14.048], [10.32, 0.229, 10.573], [6.882, 13.186, 0.659], [4.26, 1.5, 3.099], [8.814, 7.932, 9.892], [12.645, 3.904, 9.058], [1.471, 13.982, 5.234], [11.241, 2.626, 5.492], [5.324, 3.287, 9.505], [10.422, 4.218, 2.577], [14.5, 2.779, 11.03], [12.536, 7.503, 12.172], [2.214, 5.029, 8.424], [9.098, 4.185, 10.936], [10.025, 11.46, 2.915], [1.945, 1.33, 9.809], [12.329, 0.211, 2.251], [0.639, 9.882, 11.432], [10.595, 5.495, 7.306], [12.663, 11.992, 13.461], [5.251, 10.929, 6.369], [3.17, 4.29, 12.828], [7.006, 2.769, 0.831], [14.094, 11.108, 7.514]]}}, "run_times": ["melt and quench on a learned NEP in LAMMPS, and an anneal on PET-MAD-S 1.6, 6 runs (100 atoms): 1,085 to 1,538 s each on 4 vCPUs (AMD EPYC).", "r²SCAN+rVV10 relaxation in VASP, 6 runs (100 atoms): 432 to 1,035 s each on 16 vCPUs (AMD EPYC, Intel Xeon).", "r²SCAN response to a field in VASP, 4 runs (100 atoms): 2,628 to 4,319 s each on 16 vCPUs (AMD EPYC).", "r²SCAN+rVV10 force constants in VASP, 4 runs (100 atoms): 424 to 1,214 s each on 16 vCPUs (AMD EPYC).", "r²SCAN+rVV10 elastic constants in VASP, 6 runs (100 atoms): 762 to 1,312 s each on 16 vCPUs (AMD EPYC).", "HSE06 levels in VASP, 4 runs (100 atoms): 180 to 271 s each on 16 vCPUs (AMD EPYC).", "r²SCAN optical spectrum in VASP, 4 runs (100 atoms): 366 to 849 s each on 16 vCPUs (AMD EPYC, Intel Xeon)."]}